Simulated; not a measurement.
{"fragment": "Mo((CH3)3CN)2(CH3NCH2)(N(CH3)2)", "formula": "MoC12H29N4", "face": "hexagonal MoSi₂(10-11)", "about": "Part of a network of reactions for the thermal atomic layer deposition of MoSi2 on itself. The slab was cut from the crystal at rev-vdW-DF2's lattice (a = 4.612, c = 6.600 Å), and is 6.8 Å thick, with its lowest 45% of atoms held and Si outermost. In rev-vdW-DF2 it had the lowest surface energy, by only 0.7%, of 24 endings of 6 low-index faces that aren't polar, each in its smallest cell, at chemical potentials midway between those of the film's equilibria with its two neighbouring solids. In rev-vdW-DF2's tests of this slab with Cl, CO and an adatom, a finer k-mesh than the energies' moved an energy of adsorption by up to 0.02 eV (1.5%), a wider cell (where the site was the same) by 0.02 eV (1.3%), and more held layers by 0.03 eV (2.0%), where the percentages are of those energies' mean size. The solid MoSi2 of a cycle's reactions is the usual form, against which this one's static energy is +0.028 eV an atom in rev-vdW-DF2. The film is taken to be this form of the crystal, though it may grow in another, or be amorphous.", "method": "Plane-wave PAW DFT. rev-vdW-DF2 made the structures and vibrations, from starts that learned potentials proposed, and r²SCAN+rVV10, optB88-vdW and RPBE are single points on those structures. optB88-vdW is close kin to rev-vdW-DF2, so their agreement shows little, and RPBE has no dispersion, so it binds large fragments too weakly. A star marks what is adsorbed. Each fragment is alone in its cell on a clean face, where a film that grows is crowded and rough. Energies are electronic, with no zero-point energy unless they say so. The slab is Mo30Si70, with its lowest 45 atoms held, in a cell of 1.78 nm² by 25 Å, with a dipole correction. Its k-mesh is 2×2 shifted for structures and 2×2 shifted for energies, which are extrapolated from a Gaussian smearing of 0.2 eV. Each energy had a search for lower electronic states. rev-vdW-DF2's also tested for a magnet, and the other methods have spin only where it found one. Free molecules and solids were relaxed in rev-vdW-DF2 too, in cells and meshes of their own, and each method has one cutoff for them and the slab. Atoms count as bonded within 1.22 times the sum of their covalent radii plus 0.1 Å, and hollows of different stacking aren't told apart. Wavenumbers are with the slab held still, so by the reduced mass the stretch of a bond to one of its atoms is too low, by up to about half where that atom is much the lighter.", "search": "The learned potential PET-MAD relaxed 112 starts, which were made by docking it at random sites. It then tried 96 changes to the lowest. Another learned potential relaxed 144 more starts. DFT relaxed 3 of the proposed structures.", "known_errors": ["Against 9 binding energies of H, O and small molecules on Ru, Rh and Ir, derived from measurements, the mean absolute error was 0.33 eV (29% of the mean size) in rev-vdW-DF2, 0.49 (43%) in r²SCAN+rVV10, 0.33 (29%) in optB88-vdW and 0.29 (25%) in RPBE. In rev-vdW-DF2, all of them were too strong. RPBE's error is mostly that of NH₃ and two alkanes, which it binds too weakly or not at all. In rev-vdW-DF2, 7 differences between them of over 0.2 eV (0.61 on average) were 25% off, and 100% had the right sign. So rev-vdW-DF2 missed our pass mark (0.2 eV and 25%, with differences under 50% off and 85% right in sign). Trends between faces are barely tested. No measured case had a halogen, a precursor or a large ligand, or was on Mo or a compound.", "In all 26 whole reactions that were checked against tabulated enthalpies (of metal halides, carbonyls and RuO₄), all four methods put the way from the gaseous precursor to the film too far uphill, by a mean 1.6 to 1.9 eV a molecule (47% to 57% of the mean size). Their spread doesn't show this error, and how it's shared among the steps is unknown.", "A random 75 early fragments were searched again, about three times as hard and from another seed. In rev-vdW-DF2 that found a state over 0.1 eV lower (3% of a mean formation energy) in 6 of them, by at most 0.8 eV. The larger ones among them had had about 50 to 65 starts on PET-MAD, where later ones have 112."], "first_starts_that_became_something_else_on_PET-MAD": {"Mo((CH3)3CN)2(N(CH3)2)* + CH3NCH2*": 18, "Mo((CH3)3CN)2(CH3NCH2)* + N(CH3)2*": 10, "Mo((CH3)3CN)(CH3NCH2)(N(CH3)2)* + (CH3)3CN*": 7, "Mo((CH3)3CN)2* + N(CH3)2* + CH3NCH2*": 3, "others": 3}, "formation_energy_eV": {"reaction": "Mo(solid) + 12 CH4(g) + 4 NH3(g) → Mo((CH3)3CN)2(CH3NCH2)(N(CH3)2)* + 15.5 H2(g)", "rev-vdW-DF2": 8.02, "r²SCAN+rVV10": 9.1, "optB88-vdW": 7.61, "RPBE": 13.81, "range": "6.20 eV, 64% of their mean size (1.49 eV without RPBE)", "signs": "agree"}, "in_rev-vdW-DF2": {"bonded": "Mo to 1 Mo and 3 Si; C to 1 Si; N to 1 Si; N to 2 Si", "bonds_to_the_slab_Å": {"Mo1–Si(s)": [2.9, 2.92, 2.99], "Mo1–Mo(s)": [3.02], "C2–Si(s)": [1.91], "N5–Si(s)": [1.87], "N23–Si(s)": [1.86, 1.93]}, "own_bonds_Å": {"Mo1–N5": 2.28, "C2–N5": 1.48, "N5–C6": 1.48, "C10–C14": 1.53, "C14–C15": 1.53, "C14–C19": 1.54, "Mo1–N23": 2.26, "C14–N23": 1.57, "C24–C28": 1.54, "C28–C29": 1.54, "C28–C33": 1.54, "Mo1–N37": 1.74, "C28–N37": 1.46, "Mo1–N42": 2.0, "C38–N42": 1.45, "N42–C43": 1.45}, "bader_charge_e": -1.85, "bader_charges_e": {"Mo1": 1.7, "C2": -0.36, "N5": -1.33, "C6": 0.3, "C10": 0.03, "C14": 0.28, "C15": 0.01, "C19": -0.0, "N23": -1.68, "C24": 0.02, "C28": 0.37, "C29": 0.03, "C33": 0.01, "N37": -0.97, "C38": 0.34, "N42": -1.03, "C43": 0.32}, "work_function_eV": {"clean": 5.08, "with_it": 3.66}, "d_band_centre_of_the_bonded_atoms_when_clean_eV": -0.1, "largest_move_of_a_slab_atom_Å": 0.24, "poses_and_their_eV_above_it_on_the_structures_mesh": [["Mo to 1 Mo and 3 Si; C to 1 Si; N to 1 Si; N to 2 Si", 0.0], ["Mo to 3 Si; C to 1 Si; N to 1 Si; N to 2 Si", 0.15], ["Mo to 1 Mo and 3 Si; C to 1 Si; N to 1 Mo; N to 1 Si (×2)", 0.18]], "structure_Å": "Mo1 0.00 0.00 1.62; C2 1.68 -2.68 1.55; H3 2.65 -3.21 1.54; H4 1.11 -3.03 2.42; N5 1.93 -1.22 1.62; C6 2.97 -0.92 2.63; H7 2.58 -1.12 3.64; H8 3.26 0.13 2.55; H9 3.85 -1.55 2.45; C10 -2.38 0.75 3.91; H11 -1.36 1.16 3.96; H12 -2.34 -0.31 4.15; H13 -2.98 1.25 4.69; C14 -3.05 1.03 2.56; C15 -3.37 2.52 2.51; H16 -3.95 2.78 1.61; H17 -3.97 2.79 3.39; H18 -2.46 3.13 2.50; C19 -4.37 0.23 2.56; H20 -5.03 0.51 1.73; H21 -4.91 0.46 3.50; H22 -4.19 -0.85 2.53; N23 -2.16 0.61 1.34; C24 0.35 3.63 3.07; H25 -0.66 3.47 3.48; H26 0.27 3.86 2.00; H27 0.79 4.51 3.57; C28 1.24 2.40 3.32; C29 1.27 2.07 4.82; H30 0.26 1.91 5.22; H31 1.72 2.91 5.37; H32 1.87 1.17 5.01; C33 2.67 2.67 2.82; H34 2.72 2.61 1.72; H35 3.38 1.96 3.25; H36 2.97 3.68 3.13; N37 0.66 1.27 2.60; C38 -0.14 -1.61 4.18; H39 0.55 -0.80 4.44; H40 -0.95 -1.63 4.93; H41 0.40 -2.57 4.28; N42 -0.68 -1.43 2.84; C43 -1.71 -2.41 2.57; H44 -1.29 -3.44 2.55; H45 -2.18 -2.24 1.59; H46 -2.49 -2.40 3.36; Mo(s) 0.68 1.05 -1.14; Si(s) -0.63 -1.13 -0.97; Si(s) -1.56 1.89 0.03; Si(s) 2.39 -0.58 -0.08; Si(s) 0.75 -2.95 -0.09; Si(s) -3.03 -0.22 -0.09"}, "run_times": ["a search for a fragment's poses with the learned potential PET-MAD (146 atoms): 2,823 s on 16 vCPUs (Intel Xeon).", "relaxations with a learned potential, and not DFT (146 atoms): 39 s on one shared H100.", "rev-vdW-DF2 relaxation of a slab, 4 runs (100 to 146 atoms): 159 to 2,258 s each on 16 vCPUs (AMD EPYC, Intel Xeon).", "rev-vdW-DF2 single point on a slab, with a search for lower electronic states, 3 runs (100 to 146 atoms): 22 to 222 s each on 16 vCPUs (AMD EPYC).", "r²SCAN+rVV10 single point on a slab, with a search for lower electronic states, 2 runs (100 to 146 atoms): 117 to 558 s each on 16 vCPUs (AMD EPYC, Intel Xeon).", "optB88-vdW single point on a slab, with a search for lower electronic states, 2 runs (100 to 146 atoms): 34 to 96 s each on 16 vCPUs (AMD EPYC).", "RPBE single point on a slab, with a search for lower electronic states, 2 runs (100 to 146 atoms): 27 to 50 s each on 16 vCPUs (AMD EPYC).", "rev-vdW-DF2 force constants of an adsorbate by finite differences in the DFT code, 8 runs (146 atoms): 630 to 2,607 s each on 16 vCPUs (AMD EPYC, Intel Xeon)."]}